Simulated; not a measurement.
{"formula": "Sc(OH)2Cl", "space_group": "P2_1/m", "property": "band gap", "method": {"name": "HSE06, without phonons or spin–orbit coupling, but for the values that name the coupling", "program": "dft", "known_error": "In our tests on crystals other than halides to which it gave 4 to 6 eV, HSE06 missed 14 measured band gaps by 0.4 eV on average, nearly always too narrow, and 28 edges of absorption by as much, either way."}, "values": {"band_gap_eV": 5.11, "gap_type": "direct", "valence_top_at": "Γ", "conduction_bottom_at": "Γ", "least_direct_gap_eV": 5.11, "band_gap_with_spin_orbit_eV": 5.1}, "structure": {"cell": {"a": 5.992, "b": 3.312, "c": 6.431, "beta": 103.22}, "sites": [["Sc", "2e", 0.2261, 0.25, 0.4034], ["O", "2e", 0.038, 0.25, 0.6566], ["O", "2e", 0.6078, 0.25, 0.4081], ["H", "2e", 0.1185, 0.25, 0.8059], ["H", "2e", 0.6307, 0.25, 0.2636], ["Cl", "2e", 0.721, 0.25, 0.9129]], "relaxed_in": "r²SCAN+rVV10", "starting_structure": "a calculated one from the Open Quantum Materials Database"}, "ground_state": {"method": "r²SCAN+rVV10", "program": "dft", "energy_above_hull_meV_per_atom": 3, "band_gap_eV": 3.89, "magnetic_order": "none"}, "notes_on_the_results": {"notes": ["The gap with spin–orbit coupling is HSE06's, less the 0.01 eV that the coupling takes from the gap in r²SCAN on this structure."]}, "run_times": {"this_property": ["HSE06 single point with band energies (12 atoms, 50 k-points, bands at 4 k-points): 11 s on 16 vCPUs (Intel Xeon).", "r²SCAN single point, 2 runs (12 atoms): 5 s (72 k-points) and 10 s (320 k-points) on 4 vCPUs (Intel Xeon).", "r²SCAN single point with band energies (12 atoms, 72 k-points, bands at 157 k-points): 7 s on 16 vCPUs (Intel Xeon).", "r²SCAN single point with band energies (12 atoms, 72 k-points, bands at 5 k-points): 6 s on 4 vCPUs (Intel Xeon).", "r²SCAN+SOC single point with band energies (12 atoms, 72 k-points, with a search for the band edges over many further k-points): 3 s on 16 vCPUs (AMD EPYC).", "Together these used 7.0 vCPU-minutes.", "Of these, the runs added for a study of the band edges with spin–orbit coupling (methods run: r²SCAN, r²SCAN+SOC) used 4.1 vCPU-minutes.", "A calculation may also rest on runs that weren't added for it."]}}